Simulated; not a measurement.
{"formula": "La2ZnSnO6", "space_group": "R-3", "property": "band gap under pressure", "method": {"name": "r²SCAN, from cells of slightly less and more volume with the shape and atoms relaxed, at 0 K", "program": "dft", "known_error": "In our tests of r²SCAN on nine mostly stiff crystals without moments, the gap's dE/d ln V was on average 1.0 eV from the measured one and its dE/dP 7 meV per GPa, though a soft crystal's error per GPa can be many times that."}, "notes": ["The slopes leave out spin–orbit coupling, which can change them.", "The remaining notes are on the crystal's structure and ground state.", "The gap in r²SCAN is typically 20 to 30% too narrow, by our tests."], "caution": "Some of these results are doubtful; see the notes after them.", "values": {"gap_slope_with_pressure_meV_per_GPa": 34.4, "gap_slope_with_log_volume_eV": -5.33, "least_direct_gap_slope_with_log_volume_eV": -5.3, "hydrostatic_bulk_modulus_GPa": 155}, "structure": {"cell": {"a": 5.743, "c": 13.698}, "sites": [["La", "6c", 0, 0, 0.2499], ["Zn", "3a", 0, 0, 0], ["Sn", "3b", 0, 0, 0.5], ["O", "18f", 0.0057, 0.4165, 0.2503]], "relaxed_in": "r²SCAN", "starting_structure": "a calculated one from the Alexandria database"}, "ground_state": {"method": "r²SCAN", "program": "dft", "energy_above_hull_meV_per_atom": 38, "band_gap_eV": 3.74, "band_gap_with_spin_orbit_eV": 3.74, "magnetic_order": "none"}, "notes_on_the_results": {"notes": ["With 2% less and more volume (steps of 0.02 in ln V), and the shape and atoms relaxed, the pressure changes by +3.25 and −2.94 GPa, which is a bulk modulus of 155 GPa. Each 1% of volume changes a by 0.28% and c by 0.44%.", "The r²SCAN gap changes by +107 meV when squeezed and by −106 meV when stretched, so dE/d ln V is −5.33 eV and dE/dP is 34.4 meV per GPa.", "The least direct gap changes by +107 meV when squeezed and by −105 meV when stretched, so its dE/d ln V is −5.30 eV and its dE/dP is 34.2 meV per GPa.", "A small strain leads to a lower energy, so the structure may be unstable, and these results are for it with its symmetry kept."]}, "run_times": {"this_property": ["r²SCAN relaxation in a fixed cell, 5 runs (10 atoms, 7×7×7 k-mesh): from 7 s (2 steps) to 15 s (4 steps) on 16 vCPUs (AMD EPYC), summing to 50 s.", "r²SCAN single point with band energies, 3 runs (10 atoms, 4×4×4 k-mesh): from 9 s (bands at 44 k-points) to 10 s (bands at 46 k-points) on 4 vCPUs (AMD EPYC), summing to 28 s.", "Together these used 15 vCPU-minutes."]}}